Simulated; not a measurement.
{"property": "segregation of a dopant, solute or vacancy to a planar fault", "host": "Ag", "host_structure": "fcc", "fault": "intrinsic stacking fault on (1 1 1)", "guest": "Zn on a site of Ag", "series": ["Guests on sites of Ag at the intrinsic stacking fault on (1 1 1) in fcc Ag"], "definition": "A segregation energy is that of the cell with the guest at a site, less that with it at the reference, 13.1 Å from the fault's middle. A negative one means that the fault binds the guest.", "method": "r²SCAN in VASP 6.6.1, with plane waves and PAW, in a fixed periodic cell of 132 sites, in which the faults lie 26 Å apart and the guest 10.1 Å from its images. The learned potential PET-MAD, which knows no charge, relaxed 15 starts, with the guest or its neighbours pushed off each site. r²SCAN relaxed every atom, from each ideal site, with no shake to break a start's symmetry. It took the PAW files Ag and Zn, and our own optimiser moved the atoms. Any Bader charges are critic2's, on VASP's grid, and any moments are within the PAW spheres. The plane waves had a cutoff of 350 eV, with Gaussian smearing of 0.2 eV, and energies are taken to zero width. It was relaxed on 4×4×1 k-points, and its energy is on 6×6×2. Each final structure was run with and without spin, on the coarser mesh, and the lower state kept. PBEsol and RPBE repeated the main sites as single points on r²SCAN's structures, at 350 and 350 eV. The structures were scaled by 0.987 for PBEsol and 1.026 for RPBE, which brings the pure host to that functional's own volume. There is no spin–orbit coupling, and no vibration or temperature. Neighbours are listed out to 3.54 Å, or to 1.22 times the nearest one's distance if that is more. The clean fault's and the perfect crystal's values are from smaller cells, with their own meshes and cutoffs.", "known_errors": "No segregation energy has been checked directly. The changes that they imply in an intrinsic fault's energy missed their check against four measured alloys of Cu and Ag, with 5 to 10% of solute: all fell, as measured, but the median error was 75% (8 mJ/m²), and the three of Cu fell too far. Wider or longer cells, or denser k-meshes, moved the energies of ten substitutional solutes in nonmagnetic elemental metals by 0.005 eV (5%) on average, and at most by 0.02. Larger cells weren't tried in compounds. A search with three times the starts and no symmetry changed one of 13 cases drawn at random, none of them an interstitial, by over 0.01 eV. That was Ni in TiN, by 0.06, which can leave its site in several directions. A metal's expansion is an estimate, corrected by the finer mesh's stress and a guessed stiffness, and can differ by 0.05 Å from its relaxed structure's. Any checks and tests that are quoted were made in another program, our DFT code, on like cells. On six nonmagnetic solutes in metals, the two programs' segregation energies differed on average by 0.005 eV (6%) in r²SCAN, and 0.006 (9%) in PBEsol and RPBE.", "segregation_energy_on_the_site_nearest_the_fault's_middle_eV": {"r2SCAN": -0.006, "PBEsol": -0.017, "RPBE": -0.005}, "agreement": "A method is within 0.01 of zero, so the sign is unsure. They span 0.012, or 129% of their mean size.", "sites": [{"height_ang": -1.19, "segregation_energy_eV": {"r2SCAN": -0.006, "PBEsol": -0.017, "RPBE": -0.005}, "r2SCAN": {"without_the_guest": {"stacking": "hexagonal", "neighbours_ang": "9 Ag at 2.905, 3 Ag at 2.912"}, "neighbours_ang": "12 Ag at 2.877", "move_off_the_site_ang": 0.0, "bader_charge_e": 0.3, "segregation_on_the_coarser_mesh_eV": -0.011}}, {"height_ang": -3.57, "segregation_energy_eV": {"r2SCAN": 0.003, "PBEsol": -0.004, "RPBE": 0.002}, "r2SCAN": {"without_the_guest": {"stacking": "cubic", "neighbours_ang": "12 Ag at 2.905"}, "neighbours_ang": "12 Ag at 2.876", "move_off_the_site_ang": 0.0, "bader_charge_e": 0.3, "segregation_on_the_coarser_mesh_eV": -0.002}}, {"height_ang": -5.94, "segregation_energy_eV": {"r2SCAN": 0.003}, "r2SCAN": {"without_the_guest": {"stacking": "cubic", "neighbours_ang": "12 Ag at 2.904"}, "neighbours_ang": "12 Ag at 2.875", "move_off_the_site_ang": 0.0, "bader_charge_e": 0.3, "segregation_on_the_coarser_mesh_eV": -0.001}}, {"height_ang": -10.68, "segregation_energy_eV": {"r2SCAN": 0.001}, "r2SCAN": {"without_the_guest": {"stacking": "cubic", "neighbours_ang": "12 Ag at 2.904"}, "neighbours_ang": "12 Ag at 2.875", "move_off_the_site_ang": 0.0, "bader_charge_e": 0.3, "segregation_on_the_coarser_mesh_eV": 0.0}}, {"height_ang": -13.05, "role": "the reference", "stands_at_eV": 0.0, "r2SCAN": {"without_the_guest": {"stacking": "cubic", "neighbours_ang": "12 Ag at 2.904"}, "neighbours_ang": "6 Ag at 2.872, 6 Ag at 2.878", "move_off_the_site_ang": 0.0, "bader_charge_e": 0.3}}], "change_in_the_fault's_energy_for_each_percent_of_those_sites_mJ_per_m2": {"about": "It's an estimate for dilute guests spread at random, with no segregation. One part sums the energies on the 6 atomic planes of Ag nearest the fault, and is uncertain by about 0.7, from the reference alone. The other is from the clean fault's energies in our DFT code under biaxial strains of ±2%, as each per cent changes the lattice by −0.057%, taken as alike along all axes.", "r2SCAN": -0.1, "its_parts": {"from_the_sites": 0.0, "from_the_lattice": -0.1}}, "relaxation_volume_at_the_reference_from_the_cell's_pressure_r2SCAN_ang3": -3.0, "clean_fault_r2SCAN": {"energy_mJ_per_m2": 19.3, "expansion_along_the_normal_ang": 0.02, "volume_for_each_site_ang3": 17.33}, "perfect_crystal_r2SCAN": {"space_group": "Fm-3m (225)", "unstrained_cell_to_which_the_indices_refer": {"a_ang": 4.106, "b_ang": 4.106, "c_ang": 4.106, "alpha": 90.0, "beta": 90.0, "gamma": 90.0}, "bulk_modulus_at_fixed_shape_and_sites_GPa": 103}, "structures_r2SCAN": {"about": "The atoms are those nearest the guest, in Å from it, with z along the fault's normal.", "cell_ang": [[8.711, -5.029, 0.0], [0.0, 10.058, 0.0], [0.0, 0.0, 26.105]], "at_a_height_of_-1.19_ang": ["Zn 0.000 0.000 0.000", "Ag 1.437 0.830 -2.350", "Ag 1.434 2.493 -0.002", "Ag 2.877 -0.004 -0.002", "Ag 0.000 -1.660 -2.350", "Ag -1.442 -2.489 -0.002", "Ag 1.442 -2.489 -0.002", "Ag -1.437 0.830 -2.350", "Ag -2.877 -0.004 -0.002", "Ag -1.434 2.493 -0.002", "Ag 1.439 0.831 2.352", "Ag 0.000 -1.661 2.352", "Ag -1.439 0.831 2.352", "Ag -2.910 -1.680 2.381", "Ag 2.910 -1.680 2.381", "Ag 0.000 3.360 2.381", "Ag -2.911 -1.681 -2.381", "Ag 2.911 -1.681 -2.381", "Ag 0.000 3.361 -2.381", "Ag 0.000 0.000 4.747", "Ag 4.351 2.512 -0.002", "Ag 0.000 -5.024 -0.002", "Ag -4.351 2.512 -0.002", "Ag 2.898 3.351 -2.375", "Ag 4.351 0.834 -2.375", "Ag -1.453 -4.185 -2.375", "Ag 1.453 -4.185 -2.375", "Ag -4.351 0.834 -2.375", "Ag -2.898 3.351 -2.375", "Ag -1.450 -0.837 -4.740"], "at_the_reference": ["Zn 0.000 0.000 0.000", "Ag 1.437 0.830 -2.344", "Ag -1.437 -0.830 2.344", "Ag 1.437 -0.830 2.344", "Ag 0.000 -1.659 -2.344", "Ag 0.000 1.659 2.344", "Ag -1.437 0.830 -2.344", "Ag 1.439 2.492 0.000", "Ag 2.878 0.000 0.000", "Ag -1.439 -2.492 0.000", "Ag 1.439 -2.492 0.000", "Ag -2.878 0.000 0.000", "Ag -1.439 2.492 0.000", "Ag 2.911 1.680 2.374", "Ag -2.911 -1.680 -2.374", "Ag 0.000 -3.361 2.374", "Ag 2.911 -1.680 -2.374", "Ag -2.911 1.680 2.374", "Ag 0.000 3.361 -2.374", "Ag 1.451 0.837 4.731", "Ag -1.451 -0.837 -4.731", "Ag 0.000 -1.675 4.731", "Ag 1.451 -0.837 -4.731", "Ag -1.451 0.837 4.731", "Ag 0.000 1.675 -4.731", "Ag -4.350 -0.834 2.366", "Ag 2.897 3.350 -2.366", "Ag -2.897 -3.350 2.366", "Ag 4.350 0.834 -2.366", "Ag -1.453 -4.184 -2.366"]}, "run_times": ["r²SCAN relaxation of the perfect crystal, in VASP (1 atoms): 360 s on 16 vCPUs (AMD EPYC).", "r²SCAN relaxation of a fault, with single points of it and of the perfect crystal, in VASP (11 atoms): 1,872 s on 32 vCPUs (AMD EPYC).", "a search of a guest's sites and forms on the learned potential PET-MAD (132 atoms): 40 s on 16 vCPUs (Intel Xeon).", "r²SCAN runs of the wide cell without a guest, in VASP, 2 runs (132 atoms): 4,090 to 11,358 s each on 32 vCPUs (AMD EPYC, Intel Xeon).", "r²SCAN relaxation and single point of a guest at one site, in VASP, 5 runs (132 atoms): 9,579 to 12,805 s each on 32 vCPUs (AMD EPYC).", "PBEsol search for the perfect crystal's volume, in VASP (1 atoms): 79 s on 16 vCPUs (AMD EPYC).", "PBEsol single points on r²SCAN's structures, in VASP, 3 runs (132 atoms): 3,275 to 3,503 s each on 32 vCPUs (AMD EPYC).", "RPBE search for the perfect crystal's volume, in VASP (1 atoms): 108 s on 16 vCPUs (AMD EPYC).", "RPBE single points on r²SCAN's structures, in VASP, 3 runs (132 atoms): 3,621 to 4,247 s each on 32 vCPUs (AMD EPYC)."]}